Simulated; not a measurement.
{"formula": "SnSeS", "space_group": "P6_3mc", "property": "Bader charges", "method": {"name": "r²SCAN+rVV10, with Bader's analysis of the density", "program": "our DFT code", "known_error": "In our tests on over 100 crystals, our DFT code's and VASP's mean charges of an element differed by 0.01 e in the median, and by about 0.3 e at most, in perchlorates, where our DFT code's match a calculation with all the electrons."}, "notes": ["A Bader charge is not an oxidation state: in a salt it's usually smaller, and in an alloy it also counts how the atoms share the space.", "Our own script averages the atoms' charges, and gives any maximum of the density on a bond between two like atoms of a non-metal or metalloid to those atoms.", "The values leave out spin–orbit coupling.", "The remaining notes are on the crystal's structure and ground state.", "With spin–orbit coupling a gap in r²SCAN+rVV10 is usually too narrow, so it needn't be nearer the real one than the gap without."], "caution": "The crystal's structure or ground state is in some doubt; see the notes after the results.", "structure": {"cell": {"a": 3.745, "c": 12.157}, "sites": [["Sn", "2b", "1/3", "2/3", 0], ["Se", "2a", 0, 0, 0.131], ["S", "2b", "1/3", "2/3", 0.3809]], "relaxed_in": "r²SCAN+rVV10", "starting_structure": "a calculated one from the Open Quantum Materials Database"}, "values": {"mean_charges_e": {"Sn": 1.53, "Se": -0.68, "S": -0.84}, "mean_basin_volumes_Å3": {"Sn": 15.6, "Se": 30.3, "S": 28.0}}, "ground_state": {"method": "r²SCAN+rVV10", "program": "our DFT code", "energy_above_hull_meV_per_atom": 13, "magnetic_order": "none"}, "notes_on_the_results": {"notes": ["The remaining notes are on the crystal's structure and ground state.", "Another structure of this formula, one from OQMD in space group Pmn2_1, lies 8 meV per atom below the crystal.", "At its size, the gap in r²SCAN+rVV10 is typically 20 to 40% too narrow, by our tests, and can be under half the real one."]}, "run_times": {"this_property": ["Our DFT code, r²SCAN+rVV10 single point with Bader charges (6 atoms, 300 k-points): 13 s on 4 vCPUs (AMD EPYC)."]}}